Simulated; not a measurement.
{"formula": "Zr6PdZn5", "space_group": "Immm", "property": "relaxed structure and formation energy", "method": {"name": "r²SCAN", "program": "dft", "known_error": "On alloys and other crystals with few anions or none in our tests, it missed measured formation enthalpies by 0.05 eV per atom and volumes by 1.5% on average. Its competing phases and elements may have used any of our builds. Put on one zero, their energies agreed within 0.13 meV per atom in nine of ten, but about one magnetic run in fifty ended in another state."}, "notes": ["The hull is built from a list of measured and predicted phases of these elements, in the same method. Most of those were relaxed by a learned potential and then loosely by DFT, which in a few left the potential's cell as it was.", "In our tests the cohesive energies of 22 transition metals missed by 0.4 eV per atom on average, and a compound carries its elements' errors in proportion.", "The states at the Fermi level are averaged over about 0.1 eV.", "A label such as Zr1 counts that element's sites, in the structure's order.", "The formation energy is relative to ω-Zr (lower in r²SCAN than its usual form), fcc Pd (ferromagnetic in r²SCAN, unlike the real metal; the moments lower that metal by about 10 meV per Pd atom) and hcp Zn.", "Our list of phases has no other structure of this formula, so none was compared."], "caution": "Some of these results are doubtful; see the notes after them.", "values": {"formation_energy_eV_per_atom": -0.334, "energy_above_hull_meV_per_atom": 48, "cohesive_energy_eV_per_atom": 4.13, "band_gap_eV": 0.0, "states_at_fermi_level_per_eV_per_atom": 0.6, "unenhanced_sommerfeld_coefficient_mJ_per_K2_per_mol_of_atoms": 1.42, "density_g_per_cm3": 7.35, "volume_Å3_per_atom": 18.46, "magnetic_order": "antiferromagnetic", "kind_of_order_is_decided_in_this_method": false, "net_moment_μB_per_formula_unit": 0.0, "dimensions_of_bonding": 3, "is_polar": false, "nearest_neighbours_Å": {"Zr–Zn": 2.87, "Zr–Pd": 2.89}, "neighbours": {"Zr1": "6 Zn (2 at 2.88 and 4 at 2.89 Å), 2 Pd at 2.89 Å and 6 Zr (1 at 3.28, 1 at 3.33 and 4 at 3.35 Å)", "Zr2": "7 Zn (1 at 2.87, 3 at 2.88 and 3 at 2.89 Å), 1 Pd at 2.89 Å and 6 Zr at 3.29 to 3.35 Å", "Pd": "8 Zr at 2.89 Å and 6 Zn (2 at 3.30 and 4 at 3.34 Å)", "Zn1": "8 Zr (4 at 2.88 and 4 at 2.89 Å) and 2 Pd at 3.30 Å", "Zn2": "8 Zr (2 at 2.88 and 6 at 2.89 Å), 4 Zn (2 at 3.30 and 2 at 3.34 Å) and 2 Pd at 3.34 Å", "Zn3": "8 Zr (2 at 2.87, 4 at 2.88 and 2 at 2.89 Å) and 6 Zn (2 at 3.30, 2 at 3.34 and 2 at 3.35 Å)"}, "lowest_mixture_of_other_formulas": [{"formula": "ZrZn", "space_group": "Pm-3m", "share_of_atoms": 0.833, "formation_energy_eV_per_atom": -0.322, "structure_is_from": "the Materials Project"}, {"formula": "ZrPd", "space_group": "Cmcm", "share_of_atoms": 0.167, "formation_energy_eV_per_atom": -0.68, "structure_is_from": "the Materials Project"}], "energy_above_that_mixture_meV_per_atom": 48}, "structure": {"cell": {"a": 4.726, "b": 6.605, "c": 14.192}, "sites": [["Zr", "4g", 0, 0.2519, 0], ["Zr", "8l", 0, 0.2491, 0.3328], ["Pd", "2b", 0, 0.5, 0.5], ["Zn", "2c", 0.5, 0.5, 0], ["Zn", "4i", 0, 0, 0.1665], ["Zn", "4j", 0.5, 0, 0.3325]], "relaxed_in": "r²SCAN", "before_relaxation": {"source": "a calculated one from the Alexandria database", "space_group": "Immm", "cell": {"a": 4.772, "b": 6.564, "c": 14.365}, "sites": [["Zr", "4g", 0, 0.2522, 0], ["Zr", "8l", 0, 0.249, 0.3325], ["Pd", "2b", 0, 0.5, 0.5], ["Zn", "2c", 0.5, 0.5, 0], ["Zn", "4i", 0, 0, 0.1662], ["Zn", "4j", 0.5, 0, 0.3327]]}}, "notes_on_the_results": {"notes": ["DFT reaches this structure both by itself and after a learned potential has taken the relaxation's first steps. No distortion of lower symmetry was looked for, except any that an order of spins or orbitals brings, so the crystal may be unstable against one.", "The magnetic order is undecided, since the lowest states are too close to rank with confidence. DFT often gives a metal weak moments that the real one lacks, so this one's may not be real."]}, "run_times": {"relaxation_and_ground_state": ["The learned potential PET-MAD, first guess at the structure, which DFT may not use (12 atoms): 10 s on 4 vCPUs (AMD EPYC).", "r²SCAN single point, 6 runs (12 atoms): from 14 s (144 k-points, light settings) to 56 s (144 k-points, spin-polarised, light settings) on 4 vCPUs (AMD EPYC), summing to 3.1 min.", "r²SCAN single point, 13 runs: from 11 s (12 atoms, 240 k-points, spin-polarised, light settings) to 93 s (24 atoms, 120 k-points, spin-polarised, light settings) on 16 vCPUs, summing to 7.7 min.", "r²SCAN relaxation, 4 runs (12 atoms): from 13 s (200 k-points, 5 steps) to 40 s (192 k-points, spin-polarised, 8 steps) on 16 vCPUs (AMD EPYC), summing to 1.7 min.", "r²SCAN relaxation (12 atoms, 64 k-points, 4 steps): 22 s on 4 vCPUs (AMD EPYC).", "r²SCAN single point with band energies (24 atoms, 216 k-points, bands at 115 k-points, spin-polarised): 73 s on 16 vCPUs (AMD EPYC).", "Together these used 3.1 vCPU-hours."]}}